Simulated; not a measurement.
{"formula": "W3Se4S2", "space_group": "P-6m2", "property": "point defect", "of": {"defect": "F on S's site"}, "method": {"name": "HSE06 supercell at one k-point, with the atoms held where r²SCAN+rVV10 left them after a search in PBEsol, and corrected for its size", "program": "VASP 6.6.1, with our DFT code for the band gap and the permittivities, and pydefect 0.10.1 for the correction"}, "notes": ["Charges from +1 to −1 were calculated, in a supercell of 81 atoms whose images lie 9.8 Å apart. There, at one mean-value k-point, away from Γ, VASP relaxed eight defect structures with PBEsol, and then, with r²SCAN+rVV10, the best at each charge that the defect held. A relaxation stops, often at its first step in the second functional, once it is predicted to gain under 4 meV more in the first or 8 meV in the second, and that gain is counted. One that runs out of steps may have up to 50 meV left. The size correction (after Kumagai and Oba) uses a static permittivity of 5.3 to 13.9 by axis.", "Only the nearest neighbours are listed, so longer bonds may be left out.", "The remaining notes are on the crystal's structure and ground state.", "With spin–orbit coupling a gap in r²SCAN+rVV10 is usually too narrow, so it needn't be nearer the real one than the gap without."], "caution": "Some of these results are doubtful; see the notes after them.", "values": {"host_band_gap_eV": 1.07, "stable_charges": [1, 0], "transition_levels": [{"charges": "+1/0", "above_valence_band_eV": 0.25, "below_conduction_band_eV": 0.83}]}, "structure": {"cell": {"a": 3.253, "c": 20.001}, "sites": [["W", "1a", 0, 0, 0], ["W", "2h", "1/3", "2/3", 0.3197], ["Se", "2g", 0, 0, 0.2356], ["Se", "2g", 0, 0, 0.4038], ["S", "2h", "1/3", "2/3", 0.0768]], "relaxed_in": "r²SCAN+rVV10", "starting_structure": "a calculated one from the Alexandria database"}, "ground_state": {"method": "r²SCAN+rVV10", "program": "our DFT code", "energy_above_hull_meV_per_atom": 21, "magnetic_order": "none"}, "notes_on_the_results": {"notes": ["The perfect crystal gains by a distortion that a defect or a carrier set off in another calculation, so it is probably unstable at 0 K, and these numbers are for the undistorted form.", "VASP then ran HSE06 on three of the defect's structures and on the perfect cell, with the atoms held. Those are the states that were stable in r²SCAN or might become so, and the hybrid hasn't tested any other charge. The valence-band top is the perfect cell's highest level, moved by r²SCAN's step from its k-point to the true top, and the gap of 1.1 eV is HSE06's by our DFT code. These values leave out spin–orbit coupling, which narrows the ground state's gap by 0.14 eV.", "As the Fermi level rises through the gap, the defect's charge goes from +1 to 0. (+1/0) lies 0.25 eV above the valence-band top and 0.83 eV below the conduction-band bottom. No negative state was found to be stable in the gap (though the crossing (0/−1) lies only 0.21 eV inside the conduction band).", "Counting from the valence-band top, the study from r²SCAN+rVV10's energies, in the same gap, has (+1/0) at 0.36 eV.", "At a charge of +1, it has 3 W at 2.26 Å and 1 S at 2.74 Å, where S had 3 W at 2.43 Å, and lies 0.3 Å off the site. At a charge of 0, with one unpaired electron and 79% of the atoms' spin on one W, it has 2 W at 2.16 Å, where S had 3 W at 2.43 Å (of which 1 W is now 2.85 Å away), and lies 0.5 Å off the site.", "Not every starting structure settled in the search for a distortion that traps an electron at a charge of +1, so a lower state at a charge of 0 may have been missed.", "The remaining notes are on the crystal's structure and ground state.", "At its size, the gap in r²SCAN+rVV10 is typically 20 to 40% too narrow, by our tests, and can be under half the real one."], "on_the_method": {"known_error": "Twenty donors' levels were 0.13 eV from measured ones on average, but the eight deeper than 0.1 eV were 0.3 off and the worst 1.2."}}, "run_times": {"this_property": ["Our DFT code, r²SCAN single point, 2 runs (9 atoms): 12 s (98 k-points) and 19 s (288 k-points) on 4 vCPUs (AMD EPYC).", "Our DFT code, r²SCAN single point with band energies, 3 runs (9 atoms, 200 k-points): from 18 s (bands at 6 k-points) to 24 s (bands at 79 k-points) on 4 vCPUs (AMD EPYC), summing to 65 s.", "Our DFT code, HSE06 single point with band energies (9 atoms, 128 k-points, bands at 3 k-points): 1.8 min on 16 vCPUs (Intel Xeon).", "Our DFT code, HSE06 single point (9 atoms, 128 k-points): 55 s on 16 vCPUs (Intel Xeon).", "Our DFT code, r²SCAN single point with band energies (9 atoms, 162 k-points, bands at 4 k-points): 13 s on 4 vCPUs (Intel Xeon).", "Our DFT code, r²SCAN DFPT Γ-point phonons, permittivity and Born charges with their ground state (9 atoms, 200 k-points, further k-points of its own for the field's response): 65 s on 16 vCPUs (Intel Xeon).", "pydefect, finite-size charge corrections, 15 runs: 2 to 9 s each on 4 vCPUs, summing to 55 s.", "Its runs, timed or not, include those on the perfect crystal, and the semilocal search for the defect's structures."]}}